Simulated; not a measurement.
{"formula": "MgZrMo3O12", "space_group": "Pna2_1", "property": "effective masses", "method": {"name": "r²SCAN without spin–orbit coupling or phonons, as the bare bands' conductivity masses, averaged over each edge's carriers at 300 K", "program": "The DFT code and BoltzTraP2 26.3.1", "known_error": "We have no test on bands as narrow as its holes', whose masses depend strongly on the functional, and whose real carriers often hop as small polarons, while in our tests the electrons' masses of 12 semiconductors were 8% off HSE06's."}, "notes": ["A carrier's mass is the harmonic mean over directions.", "The distance to the next band is the least at one k-point, among the states within 0.1 eV of the edge.", "A density-of-states mass gives the effective density of states at 300 K, and can lie under the conductivity mass where a band isn't parabolic.", "Coordinates of k are in the reciprocal axes of the conventional cell.", "The remaining notes are on the crystal's structure and ground state.", "In a wide-gap oxide of Ti, V, Nb, Ta, Mo or W, the gap in r²SCAN is typically 0 to 15% below the measured edge of absorption, by our tests."], "structure": {"cell": {"a": 9.634, "b": 9.546, "c": 13.238}, "sites": [["Mg", "4a", 0.0351, 0, -0.0019], ["Zr", "4a", 0.0335, 0.4983, 0.26], ["Mo", "4a", 0.1115, 0.1362, 0.7329], ["Mo", "4a", 0.1285, 0.6574, 0.5224], ["Mo", "4a", 0.2483, 0.2253, 0.388], ["O", "4a", -0.0032, 0.939, 0.144], ["O", "4a", 0.0258, 0.582, 0.6229], ["O", "4a", 0.0726, 0.066, 0.8502], ["O", "4a", 0.0835, 0.3226, 0.7357], ["O", "4a", 0.0812, 0.5804, 0.4042], ["O", "4a", 0.1019, 0.8364, 0.5172], ["O", "4a", 0.1234, 0.1269, 0.4494], ["O", "4a", 0.1254, 0.6119, 0.8304], ["O", "4a", 0.1667, 0.3299, 0.2924], ["O", "4a", 0.1736, 0.8358, 0.9751], ["O", "4a", 0.1967, 0.1276, 0.0442], ["O", "4a", 0.2098, 0.5997, 0.2037]], "relaxed_in": "r²SCAN", "starting_structure": "a measured one from the Crystallography Open Database"}, "values": {"electron_mass_mₑ": 2.0, "electron_masses_by_direction_mₑ": {"along c": 1.3, "along a": 2.8, "along b": 2.9}, "electron_density_of_states_mass_mₑ": 6.7, "effective_density_of_conduction_states_at_300_K_per_cm3": 4.4e+20, "conduction_bottom_at": "zone-boundary point k = (0.5, 0, 0)", "distance_to_the_next_conduction_band_eV": 0.0, "hole_mass_mₑ": 11, "hole_masses_by_direction_mₑ": {"along c": 6.3, "along a": 12, "along b": 28}, "hole_density_of_states_mass_mₑ": 9.3, "effective_density_of_valence_states_at_300_K_per_cm3": 7.1e+20, "valence_top_at": "Γ", "distance_to_the_next_valence_band_eV": 0.0}, "ground_state": {"method": "r²SCAN", "program": "dft", "energy_above_hull_meV_per_atom": 0, "magnetic_order": "none"}, "notes_on_the_results": {"notes": ["Two bands meet at the conduction bottom, to within 5 meV."]}, "run_times": {"this_property": ["r²SCAN single point with band energies, 9 runs (68 atoms, 8 k-points): from 20 s (bands at 1 k-point) to 6.8 min (bands at 248 k-points) on 16 vCPUs (AMD EPYC), summing to 36 min.", "BoltzTraP2, band interpolation and Boltzmann transport (68 atoms, 34 bands, 474 irreducible k-points): 19 s on 4 vCPUs (AMD EPYC).", "Together these used 9.6 vCPU-hours."]}}